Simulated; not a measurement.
{"step": "Ge• + HF → Ge–F + H", "site": "a dangling bond on Ge, backed by two Ge and one O", "place": "0.9 Å into the Ge from interface 1, Ge(001) under GeO₂", "stack": "GeO₂ on Ge(001)", "series": ["a molecule that passivates one dangling bond and frees an H atom (at H99, a dangling bond on Ge, backed by two Ge and one O) in a stack of GeO₂ on Ge(001), by the molecule", "the step X• + HF → X–F + H (X is the site's own atom), at the dangling bonds in a stack of GeO₂ on Ge(001)"], "model": "The clean cell has 193 atoms and is 11.4 × 11.4 Å in the plane. It repeats 18 Å of Ge and 11 Å of amorphous GeO₂, with no vacuum. In the plane the Ge has r²SCAN's lattice constant (a = 5.677 Å). The film is one small, fully bonded network of about 3.6 g/cm³, which stands in for the glass. The channel's atoms with one, two and three bonds to O number 4, 4 and 0 at interface 1, and 1, 4 and 3 at interface 2. The cell is one of 48 networks that were annealed by switching bonds under a model of springs, with six H atoms on chosen sorts of site. The learned potential PET-MAD relaxed the lowest, and r²SCAN chose among eight for a low energy, a clean gap, a small field in the channel and a usual density. The cell was aged until 47 anneals and pushes with PET-MAD proposed nothing that r²SCAN put 0.01 eV lower. r²SCAN then relaxed its atoms and its period. A real interface has many local structures, and this is only one.", "method": "Plane-wave PAW DFT in our DFT code, with waves that fade out about a cutoff of 510 eV and end at 561, the one k-point (¼, ¼, ¼) and 0.01 eV of Gaussian smearing. A model of springs sketched routes for this step, with its possible partners and the sides from which they meet. A learned potential followed those, and proposed 2 routes. The meta-GGA r²SCAN took a single point at each one's top, and relaxed the ends of each, with all atoms free in a fixed lattice. It ran a climbing-image nudged elastic band of five inner images on 2 of them, and the one with about the lowest top is given, with a preference for the named bonds and for low ends. The screened hybrid HSE06 then relaxed that route's ends and band again. The values in the double range-separated hybrid HISS and the long-range corrected hybrid LC-ωPBE are single points on HSE06's structures. The values in r²SCAN+rVV10 and the GGA RPBE are single points on r²SCAN's structures. The periodic images of each stage's fitted dipole are removed by this study's own model of layered dielectrics. Every functional's start, top and end were solved with a search for lower electronic states. This is one step at one site of one model, and another mechanism can be lower. The energies have no vibrations, tunnelling or temperature.", "known_errors": "Against 10 measured activation energies of H₂'s reaction with dangling bonds and of the H's loss, with zero-point terms, HSE06 was 0.35 eV off on average (16% of their size). That missed our marks, but beat predicting no change between like cases. The others' mean misses were: HISS 0.36 eV (17%), r²SCAN 0.39 eV (18%). At the Si and Ge of a channel, its barriers counted from H₂ in the gas were on average 0.33 eV too low (21%), and its energies to free an H atom 0.48 eV too high (18%). Some of the measured barriers count from H₂ dissolved in the oxide, which could move that first error by 0.1 eV (6%) either way. Those are all in Si, SiGe, SiC or SiO₂, and no other material's, passivant's or step's energy was checked. In 162 cases drawn at random, a wider search from another seed found a top over 0.1 eV lower in r²SCAN for 11, by up to 1.05 eV (65% of its barrier). In 124 cases, VASP's r²SCAN barrier on the same structures differed by 0.01 eV on average (0.9%). A site alone was relaxed once from the clean stack's structure, with no search for lower forms. ", "notes": ["In HSE06 the band stopped short, with forces of up to 0.44 eV/Å on it and 0.06 on its top.", "In HSE06 the path passes a well of at least 0.76 eV, so it is more than one step, and only one of its tops was climbed.", "In HSE06 the path dips at least 0.76 eV under its end on that side of the top, so the barrier from that dip is higher.", "In r²SCAN the program warned that an end may lie above its minimum, which would make the barrier from it too low.", "In r²SCAN the path from the end has to climb at least 1.16 eV out of a well past the top, which is more than its barrier. So no rate is given that way.", "In r²SCAN the path passes a well of at least 1.16 eV, so it is more than one step, and only one of its tops was climbed.", "In r²SCAN the path dips at least 1.03 eV under its start on that side of the top, so the barrier from that dip is higher.", "In r²SCAN the path dips at least 0.62 eV under its end on that side of the top, so the barrier from that dip is higher."], "conventions": "The reaction energy is the end's less the start's. Each is this route's own local minimum, with the reactants or the products side by side, and their lowest form can lie well under it. Atoms keep their numbers in the clean stack, but for added ones and the site's own H, which follow those, and z runs across the layers. Each near atom is given in one periodic image, so a bond may cross the cell's edge. An IAO charge is an atom's charge in our DFT code's intrinsic atomic orbitals.", "bonds_in_HSE06": {"broken": ["F194–H195"], "formed": ["Ge91–F194"]}, "barrier_eV": {"HSE06": 1.72, "HISS": 1.79, "LC-ωPBE": 1.6, "r²SCAN": 1.55, "r²SCAN+rVV10": 1.55, "RPBE": 1.62}, "reverse_barrier_eV": {"HSE06": 0.21, "HISS": 0.35, "LC-ωPBE": 0.31, "r²SCAN": 0.13, "r²SCAN+rVV10": 0.15, "RPBE": 0.02}, "reaction_energy_eV": {"HSE06": 1.51, "HISS": 1.44, "LC-ωPBE": 1.3, "r²SCAN": 1.42, "r²SCAN+rVV10": 1.4, "RPBE": 1.6}, "eV over the neutral dangling bond alone and HF in the gas": {"start": {"HSE06": 0.04, "HISS": -0.03, "LC-ωPBE": -0.02, "r²SCAN": -0.16, "r²SCAN+rVV10": -0.32, "RPBE": 0.47}, "top": {"HSE06": 1.76, "HISS": 1.76, "LC-ωPBE": 1.59, "r²SCAN": 1.39, "r²SCAN+rVV10": 1.23, "RPBE": 2.09}, "end": {"HSE06": 1.55, "HISS": 1.41, "LC-ωPBE": 1.28, "r²SCAN": 1.26, "r²SCAN+rVV10": 1.08, "RPBE": 2.07}}, "eV over the neutral passivated site alone and a free H atom": {"start": {"HSE06": -1.39, "HISS": -1.33, "LC-ωPBE": -1.18, "r²SCAN": -1.47, "r²SCAN+rVV10": -1.53, "RPBE": -1.34}, "top": {"HSE06": 0.33, "HISS": 0.46, "LC-ωPBE": 0.42, "r²SCAN": 0.08, "r²SCAN+rVV10": 0.02, "RPBE": 0.28}, "end": {"HSE06": 0.12, "HISS": 0.11, "LC-ωPBE": 0.11, "r²SCAN": -0.05, "r²SCAN+rVV10": -0.13, "RPBE": 0.25}}, "reaction_energy_between_the_separated_parts_eV": {"HSE06": 1.43, "HISS": 1.3, "LC-ωPBE": 1.17, "r²SCAN": 1.31, "r²SCAN+rVV10": 1.21, "RPBE": 1.82}, "agreement_of_the_functionals": {"spread_of_the_barrier": "0.24 eV, or 14% of HSE06's barrier", "all_give_the_reaction_energy_one_sign": true}, "paths": {"HSE06": {"distance_along_it_angstrom": [0.0, 1.6, 4.87, 8.31, 10.61, 12.1, 14.38], "uncorrected_energy_eV": [0.0, 0.43, 0.41, 0.01, 1.72, 0.75, 1.51], "lengths_angstrom": {"Ge91–F194": [2.78, 2.83, 2.76, 2.74, 1.81, 1.72, 1.74], "F194–H195": [0.98, 0.93, 0.94, 0.98, 1.39, 2.48, 4.4]}}, "r²SCAN": {"distance_along_it_angstrom": [0.0, 1.66, 2.5, 4.67, 7.43, 8.56, 11.05], "uncorrected_energy_eV": [0.0, -0.57, 0.13, -1.03, 1.56, 0.81, 1.42], "lengths_angstrom": {"Ge91–F194": [2.79, 1.82, 2.39, 1.76, 1.82, 1.72, 1.74], "F194–H195": [0.99, 1.48, 1.01, 1.77, 1.4, 2.25, 4.4]}}}, "hydrogen's_vibrations_in_r²SCAN": {"moving_atoms_with_all_others_held": ["H195"], "harmonic_modes_per_cm": {"start": [908, 1090, 2509], "top": [293, 588, 1109], "end": [123, 195, 430]}, "note": "The top's unstable mode needs atoms that are held here, so it isn't among these, and the top's zero-point term keeps a mode too many.", "zero_point_energy_to_add_eV": {"barrier": {"H": -0.156, "D": -0.11}, "reverse_barrier": {"H": 0.077, "D": 0.054}, "reaction_energy": {"H": -0.233, "D": -0.165}}}, "rates": {"about": "Estimates as (kT/h) exp(−barrier/kT), with any zero-point term above, and with no entropy or tunnelling. They are for atoms that already lie as at that end, so the supply of a reactant isn't in them. A barrier under 0.15 eV has none, nor has a path with no top between its ends, or an end that is held or that lies over a dip. The isotope ratio is from the harmonic partition functions of the modes above. An error of 0.1 eV is a factor of 18 at 125 °C, and of 6 at 400 °C.", "forward at 125 °C": {"log10_per_second": {"HSE06": -6.9, "HISS": -7.8, "LC-ωPBE": -5.4}, "spread_in_decades": 2.4, "rate_over_that_with_D_for_every_moving_H": 2.9}, "forward at 400 °C": {"log10_per_second": {"HSE06": 1.4, "HISS": 0.9, "LC-ωPBE": 2.3}, "spread_in_decades": 1.4, "rate_over_that_with_D_for_every_moving_H": 1.6}}, "electrons_in_HSE06": {"gap of Ge, eV": 0.67, "start": {"iao_charges": {"F194": -0.52, "H195": 0.43, "Ge91": 0.56}, "hirshfeld_spins": {"Ge91": 0.44, "Ge88": 0.11, "Ge81": 0.08}, "localised orbitals over the valence edge of Ge": [{"eV": -0.3, "spin": "up", "filling": 1.0, "largest_shares": {"Ge91": 0.29, "Ge88": 0.1, "Ge81": 0.07, "O165": 0.05}}, {"eV": 0.87, "spin": "down", "filling": 0.0, "largest_shares": {"Ge91": 0.19, "Ge88": 0.07, "Ge81": 0.06}}]}, "top": {"iao_charges": {"F194": -0.44, "H195": 0.17, "Ge91": 0.95}, "hirshfeld_spins": {"H195": 0.31, "Ge126": 0.2, "F194": 0.13, "O147": 0.1}, "localised orbitals over the valence edge of Ge": [{"eV": 0.88, "spin": "down", "filling": 0.0, "largest_shares": {"H195": 0.25, "Ge126": 0.09, "O147": 0.08, "O145": 0.06}}]}, "end": {"iao_charges": {"F194": -0.5, "H195": 0.01, "Ge91": 1.0}, "hirshfeld_spins": {"H195": 0.78}}}, "ends_in_HSE06": {"start": [{"atom": "F194", "bonds_angstrom": {"H195": 0.982}}, {"atom": "H195", "bonds_angstrom": {"F194": 0.982}}, {"atom": "Ge91", "bonds_angstrom": {"O165": 1.765, "Ge81": 2.474, "Ge88": 2.475}, "bond_angles_degrees": [103.4, 104.3, 109.0]}], "end": [{"atom": "F194", "bonds_angstrom": {"Ge91": 1.735}}, {"atom": "H195", "bonds_angstrom": {}}, {"atom": "Ge91", "bonds_angstrom": {"F194": 1.735, "O165": 1.744, "Ge81": 2.436, "Ge88": 2.468}, "bond_angles_degrees": [98.4, 100.6, 105.9, 111.5, 112.5, 126.4]}]}, "near_atoms_in_HSE06_angstrom": {"start": {"H195": [1.28, 0.15, -0.93], "F194": [1.31, -0.82, -1.07], "Ge126": [-0.05, 2.08, 0.39], "O145": [1.12, 1.55, -0.85], "O156": [-1.64, 1.53, -0.12], "O148": [0.2, -2.26, 1.1], "O147": [0.25, 1.63, 2.04], "Ge91": [-1.03, -0.58, -2.55], "O187": [-2.62, -2.02, 0.71], "Ge115": [1.67, -3.03, 0.6], "O144": [2.96, -1.89, 0.86], "O165": [-2.28, -1.78, -2.19], "Ge92": [1.98, 2.5, -2.22], "O158": [1.62, -3.58, -1.05], "O170": [3.68, -1.89, -2.0], "Ge81": [0.62, -1.81, -3.92], "Ge90": [2.34, -2.93, -2.53], "Ge88": [-2.22, 1.05, -3.99], "O167": [4.66, 0.16, 1.46], "Ge84": [3.27, 1.04, -3.83], "O183": [4.54, 2.74, 0.13], "Ge95": [4.66, -0.53, -2.59], "Ge94": [-3.4, -3.04, -2.69], "Ge121": [5.38, 1.22, 0.26], "O172": [2.57, 4.25, 2.45], "O136": [3.7, 0.17, 4.53], "O175": [2.28, 2.65, 4.67], "O186": [4.72, 2.42, 3.14], "Ge124": [3.47, 3.52, 3.74], "Ge80": [-3.69, -0.35, -5.36]}, "top, those over 0.1 Å from the start": {"H195": [0.0, 0.0, 0.0], "F194": [-0.24, -0.85, -1.08], "Ge126": [-0.06, 1.82, 0.23], "O145": [1.11, 1.45, -1.12], "O156": [-1.75, 1.56, -0.33], "O148": [0.3, -2.22, 1.22], "O147": [0.05, 1.72, 2.02], "Ge91": [-1.02, -0.73, -2.7], "O144": [2.98, -1.81, 0.76], "O165": [-2.37, -1.75, -2.28], "O158": [1.56, -3.48, -1.04], "O170": [3.52, -1.7, -1.98], "Ge81": [0.69, -1.87, -4.0], "Ge88": [-2.18, 1.11, -3.87]}, "end, those over 0.1 Å from the start": {"H195": [2.53, 1.31, 1.65], "F194": [-0.38, -0.62, -1.02], "Ge126": [-0.07, 2.0, 0.22], "O145": [1.11, 1.49, -0.98], "O156": [-1.7, 1.64, -0.33], "O148": [0.28, -2.22, 1.27], "O147": [0.09, 1.56, 1.9], "Ge91": [-1.04, -0.73, -2.62], "O187": [-2.56, -2.1, 0.65], "O144": [2.97, -1.81, 0.79], "O165": [-2.38, -1.79, -2.26], "O158": [1.52, -3.45, -1.02], "O170": [3.51, -1.71, -1.96], "Ge88": [-2.19, 1.06, -3.86]}}, "other_routes_in_r²SCAN": ["Its top lies 0.50 eV under the given one's, and in it Ge88–Ge91 also breaks."], "run_times": ["r²SCAN relaxation in our DFT code (193 atoms): 119 s on 16 vCPUs (AMD EPYC).", "r²SCAN single point with a search for lower states in our DFT code, 6 runs (192 to 194 atoms): 159 to 623 s each on 16 vCPUs (AMD EPYC, Intel Xeon).", "sketches of the reaction's routes from a model of springs: 4 s on 2 vCPUs (Intel Xeon).", "searches for saddles and their ends with a learned potential, and not DFT (194 atoms): 48 s on one shared H100.", "r²SCAN single point in our DFT code, 2 runs (194 atoms): 164 s each on 16 vCPUs (AMD EPYC).", "r²SCAN relaxation of a reaction's end in our DFT code, 8 runs (192 to 194 atoms): 169 to 1,462 s each on 16 vCPUs (AMD EPYC, AMD EPYC 9R45, Intel Xeon).", "r²SCAN elastic band in our DFT code, 2 runs (194 atoms): 4,339 to 9,062 s each on 32 vCPUs (AMD EPYC 9755, Intel Xeon).", "HSE06 relaxation in our DFT code (193 atoms): 317 s on 32 vCPUs (AMD EPYC).", "HSE06 single point with a search for lower states in our DFT code, 2 runs (192 to 193 atoms): 48 to 64 s each on one H200.", "HSE06 relaxation of a reaction's end in our DFT code, 3 runs (193 to 194 atoms): 492 to 566 s each on 32 vCPUs (AMD EPYC, Intel Xeon).", "HSE06 elastic band in our DFT code (194 atoms): 32,623 s on 60 vCPUs (Intel Xeon).", "HSE06 single point with a search for lower states in our DFT code, 3 runs (194 atoms): 834 to 1,452 s each on 32 vCPUs (AMD EPYC, Intel Xeon).", "HSE06 relaxation of a reaction's end in our DFT code (192 atoms): 31 s on one H200.", "HSE06 single point with a search for lower states in our DFT code (193 atoms): 43 s on one H100.", "HISS single point with a search for lower states in our DFT code, 3 runs (194 atoms): 946 to 1,141 s each on 32 vCPUs (AMD EPYC).", "HISS single point with a search for lower states in our DFT code, 2 runs (192 to 193 atoms): 60 to 76 s each on one H200.", "HISS single point with a search for lower states in our DFT code (193 atoms): 58 s on one H100.", "RPBE single point with a search for lower states in our DFT code, 6 runs (192 to 194 atoms): 150 to 676 s each on 16 vCPUs (AMD EPYC, Intel Xeon).", "r²SCAN+rVV10 single point with a search for lower states in our DFT code, 6 runs (192 to 194 atoms): 217 to 383 s each on 16 vCPUs (AMD EPYC, Intel Xeon).", "LC-ωPBE single point with a search for lower states in our DFT code, 4 runs (193 to 194 atoms): 2,095 to 4,051 s each on 32 vCPUs (AMD EPYC, Intel Xeon).", "LC-ωPBE single point with a search for lower states in our DFT code, 2 runs (192 to 193 atoms): 115 to 124 s each on one H200.", "r²SCAN displacements of hydrogen in our DFT code, 3 runs (194 atoms): 738 to 1,320 s each on 16 vCPUs (Intel Xeon)."]}